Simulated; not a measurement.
{"formula": "C19H15N2P", "space_group": "P-1", "property": "spin–orbit splittings at the band edges", "method": {"name": "r²SCAN with spin–orbit coupling", "program": "dft", "known_error": "In our tests on 11 semiconductors with no atom heavier than tellurium, r²SCAN's split-off energies were typically 5% under the measured ones (in Carrier and Wei, arXiv:cond-mat/0403409), while its gaps are usually too narrow, and its spin splittings have had only one test against measurement (Sakano et al., arXiv:1205.3005)."}, "notes": ["The bands, and so the gap, were made self-consistent with spin–orbit coupling, with no atom moved.", "The crystal has an inversion, which with time reversal keeps every level twofold, so no band's spins are split.", "Coordinates of k are in the reciprocal axes of the conventional cell.", "The remaining notes are on the crystal's structure and ground state.", "In a crystal of molecules, the gap in r²SCAN+rVV10 was typically 35 to 45% narrower than by G₀W₀ in our tests."], "values": {"r²SCAN_gap_without_the_coupling_eV": 2.96, "r²SCAN_gap_with_the_coupling_eV": 2.96, "valence_top_at": "near k = (−0.08, 0.04, 0.04)", "conduction_bottom_at": "zone-boundary point k = (0.5, 0, 0)", "valence_spin_splitting_meV": 0, "valence_spin_splitting_coefficient_α_eV_Å": 0, "conduction_spin_splitting_meV": 0, "conduction_spin_splitting_coefficient_α_eV_Å": 0}, "structure": {"cell": {"a": 8.323, "b": 9.417, "c": 10.979, "alpha": 94.49, "beta": 111.46, "gamma": 107.1}, "sites": [["C", "2i", -0.0031, 0.2767, 0.4495], ["C", "2i", 0.0299, 0.181, 0.6494], ["C", "2i", 0.0422, 0.4683, 0.1624], ["C", "2i", 0.0641, 0.8373, 0.487], ["C", "2i", 0.0733, 0.8009, 0.9262], ["C", "2i", 0.1019, 0.6627, 0.9199], ["C", "2i", 0.0984, 0.1911, 0.1493], ["C", "2i", 0.1481, 0.4062, 0.5204], ["C", "2i", 0.1841, 0.3119, 0.7226], ["C", "2i", 0.2126, 0.4601, 0.2382], ["C", "2i", 0.2432, 0.322, 0.232], ["C", "2i", 0.2474, 0.4275, 0.6585], ["C", "2i", 0.2797, 0.3261, 0.8615], ["C", "2i", 0.3924, 0.0271, 0.3425], ["C", "2i", 0.3898, 0.8802, 0.3125], ["C", "2i", 0.4509, 0.0396, 0.8282], ["C", "2i", 0.4519, 0.8933, 0.8002], ["C", "2i", 0.4704, 0.1414, 0.2861], ["C", "2i", 0.4698, 0.8471, 0.2279], ["H", "2i", 0.0118, 0.9053, 0.2977], ["H", "2i", 0.022, 0.5768, 0.1665], ["H", "2i", 0.0754, 0.7351, 0.6574], ["H", "2i", 0.1197, 0.0831, 0.1418], ["H", "2i", 0.1848, 0.9028, 0.9916], ["H", "2i", 0.1823, 0.9385, 0.5442], ["H", "2i", 0.1911, 0.4936, 0.4692], ["H", "2i", 0.235, 0.6563, 0.9796], ["H", "2i", 0.3244, 0.5614, 0.3043], ["H", "2i", 0.3285, 0.7935, 0.3577], ["H", "2i", 0.3359, 0.0543, 0.4124], ["H", "2i", 0.3894, 0.0659, 0.8946], ["H", "2i", 0.3905, 0.8055, 0.8445], ["H", "2i", 0.4606, 0.5668, 0.8314], ["H", "2i", 0.47, 0.7332, 0.2054], ["P", "2i", 0.4738, 0.3297, 0.3411], ["N", "2i", 0.3619, 0.3378, 0.975], ["N", "2i", 0.4003, 0.5549, 0.7301]], "relaxed_in": "r²SCAN+rVV10", "starting_structure": "a measured one from the Crystallography Open Database"}, "ground_state": {"method": "r²SCAN+rVV10", "program": "dft", "energy_above_hull_meV_per_atom": 214, "magnetic_order": "none"}, "notes_on_the_results": {"notes": ["Without the coupling, neither edge is a threefold level that lies clear of the other bands, so no split-off energy is given.", "The remaining notes are on the crystal's structure and ground state.", "Its volume ends 6% smaller than in the measured structure from which it began. The calculation leaves out thermal and zero-point expansion."]}, "run_times": {"this_property": ["r²SCAN single point, 2 runs (74 atoms): 15 s (12 k-points) and 63 s (60 k-points) on 16 vCPUs (Intel Xeon).", "r²SCAN single point with band energies, 3 runs (74 atoms, 12 k-points): from 17 s (bands at 15 k-points) to 37 s (bands at 44 k-points) on 16 vCPUs (Intel Xeon), summing to 86 s.", "r²SCAN+SOC single point with band energies (74 atoms, 12 k-points, with a search for the band edges over many further k-points): 54 s on 16 vCPUs (Intel Xeon).", "Together these used 58 vCPU-minutes."]}}